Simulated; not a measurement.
{"material": "amorphous Hf₅₁Ti₄₉ oxide", "nominal_atomic_percent": {"Hf": 17.0, "O": 66.67, "Ti": 16.33}, "how_its_cells_were_made": "The learned potential PET-MAD-S 1.6 cooled 6 melts of about 100 atoms (starting temperature 3700 to 4200 K) at 81 to 280 K/ps, with its pressure corrected to DFT's, to 45% of their starting temperature, and then to 300 K in a few ps. VASP, in r²SCAN+rVV10 without spin, then relaxed each glass's atoms and volume at 0 K. Springs kept the hot anions from pairing. So fast a quench leaves more disorder than a real glass has, and the composition may really crystallise or unmix.", "cell": "Number 5 of 6. One cell's values scatter about the glass's.", "atoms_in_the_cell": {"Hf": 17, "O": 66, "Ti": 16}, "structure": {"method": "A learned potential's quench, last relaxed in r²SCAN+rVV10 by our DFT code.", "cubic_cell_side_angstrom": 10.725, "positions_angstrom": {"Hf": [[9.16, 4.76, 2.63], [8.81, 7.76, 4.03], [9.86, 3.23, 5.36], [7.06, 0.85, 4.12], [8.48, 7.75, 7.22], [5.57, 8.53, 8.83], [1.16, 3.03, 8.58], [4.19, 2.47, 9.51], [4.89, 10.3, 0.94], [0.83, 5.77, 10.64], [2.71, 4.05, 5.86], [1.59, 0.73, 10.49], [0.69, 8.62, 8.25], [6.75, 4.19, 10.68], [1.59, 3.04, 2.34], [9.52, 0.14, 6.56], [8.19, 10.21, 9.69]], "O": [[7.21, 6.13, 0.01], [8.88, 6.17, 8.51], [10.42, 1.28, 5.11], [6.28, 10.29, 10.16], [5.86, 5.71, 4.5], [8.49, 3.46, 1.21], [0.69, 10.12, 1.14], [4.21, 8.02, 5.08], [3.03, 5.89, 6.83], [2.84, 6.33, 10.22], [7.99, 3.06, 9.5], [1.87, 9.76, 9.38], [3.2, 3.73, 8.04], [8.44, 6.64, 5.6], [1.59, 7.39, 1.6], [4.6, 3.64, 5.61], [3.65, 0.77, 0.12], [10.61, 7.28, 6.94], [1.38, 2.6, 6.58], [6.26, 2.66, 3.87], [7.92, 6.4, 2.71], [2.52, 5.57, 4.39], [3.3, 9.3, 1.88], [3.62, 2.88, 2.2], [0.78, 10.48, 6.88], [5.88, 10.49, 5.2], [2.27, 2.9, 10.4], [2.39, 8.48, 7.08], [3.17, 0.49, 5.96], [9.78, 3.55, 7.44], [4.65, 8.44, 10.66], [10.62, 3.93, 10.22], [8.79, 8.82, 0.55], [8.08, 1.68, 5.78], [6.07, 4.49, 1.95], [2.62, 1.31, 8.57], [0.36, 4.88, 5.79], [1.44, 4.93, 1.77], [5.69, 0.68, 2.43], [8.96, 0.68, 0.34], [9.54, 9.39, 8.2], [4.94, 4.43, 9.7], [0.38, 1.91, 1.22], [0.06, 1.49, 9.35], [8.8, 9.28, 5.6], [10.26, 8.92, 3.01], [8.25, 0.74, 8.09], [6.51, 8.3, 6.89], [1.68, 0.07, 3.64], [1.09, 5.19, 8.54], [8.31, 4.11, 4.36], [4.45, 6.75, 2.13], [8.44, 0.08, 2.95], [10.3, 6.29, 3.53], [5.67, 2.44, 0.37], [10.6, 3.55, 3.4], [9.72, 5.97, 0.83], [7.05, 4.01, 6.85], [0.08, 7.44, 9.78], [6.77, 8.25, 3.73], [5.73, 2.03, 8.24], [4.51, 9.94, 8.01], [7.57, 8.26, 9.14], [2.16, 2.66, 4.29], [4.91, 6.74, 8.42], [1.69, 7.96, 4.14]], "Ti": [[6.31, 4.06, 5.22], [10.39, 5.42, 7.39], [3.4, 7.55, 0.97], [6.08, 6.18, 2.84], [2.87, 10.45, 7.57], [9.61, 2.52, 0.01], [5.85, 8.72, 5.24], [7.38, 2.46, 7.81], [3.67, 5.53, 8.7], [1.49, 9.31, 2.7], [8.74, 6.99, 10.33], [1.35, 6.31, 3.21], [5.31, 2.63, 2.19], [9.55, 10.08, 1.69], [1.64, 1.11, 5.23], [2.71, 7.33, 5.67]]}}, "density": {"method": "The volume that VASP's r²SCAN+rVV10 gave after the learned potential's quench.", "known_error": "It was 4% from the measured density (root mean square) in 45 oxide glasses and dense films.", "g_per_cm3": 6.54}, "thermal_conductivity": {"method": "Calculated by the harmonic theory of Allen and Feldman, in r²SCAN+rVV10 without spin, by our plane-wave PAW DFT code. That relaxed the cell's atoms again at its volume, to 0.003 eV/Å, and found its force constants by perturbation theory, at 500 eV and Γ. They were interpolated to 4×4×4 wavevectors, with the long-ranged forces of the Born charges. A mode's diffusivity sums its couplings to the others by the heat flux, and we gave that sum's delta function a Gaussian's standard deviation of 1.2 meV, which is four spacings of the lower half of the modes. The modes have Bose–Einstein statistics, and the structure is frozen at every temperature. Anharmonicity, the long free paths of sound waves, any electrons' heat and a film's interfaces are left out.", "known_error": "It usually reads low, and it failed its check on films. For about 55 bulk oxide glasses at room temperature, it gave a median 0.8 of the measured value, and 0.65 to 1.1 for eight in ten. About a quarter of those were measured as diffusivities, which we multiplied by our own heat capacities. For 19 oxide and nitride films the median was 0.8 too, but that range was 0.5 to 1.6, and it predicted the changes between one laboratory's films no better than assuming none. In–Zn and In–Ga–Zn oxides read 0.45 to 0.75, and no oxide of Hf or Zr could be checked. Other temperatures are nearly unchecked, and the cold values can be much lower still, as Si₃N₄'s was at 100 K.", "at_300_k_w_per_m_k": 0.817, "along_x_y_and_z_at_300_k_w_per_m_k": [0.822, 0.821, 0.809], "by_temperature_w_per_m_k": {"100 K": 0.378, "150 K": 0.534, "200 K": 0.656, "250 K": 0.748, "300 K": 0.817, "400 K": 0.907, "500 K": 0.96, "600 K": 0.992}}, "dielectric_response": {"method": "Perturbation theory in r²SCAN+rVV10 by our DFT code, on a shifted 2×2×2 mesh, with the ions' part from the harmonic modes at Γ. One soft mode can dominate that part in a cell.", "known_error": "These weren't themselves checked against measurements. In 356 oxide cells both constants were a median 2% above those of a method in VASP, whose static constant erred by about 25% against measured oxides. That one was 1.6 to 1.8 times too high for five of nine films with much La or Zr, and only 0.4 to 0.6 of the four highest measured constants, those of Nb₂O₅, SrTa₂O₆, LaLuO₃ and a bismuth borate.", "electronic_dielectric_constant": 4.64, "static_dielectric_constant": 21.0, "mean_born_charges_e": {"Hf": 5.12, "O": -2.54, "Ti": 5.03}}, "notes_on_the_results": {"remarks": ["1 of the 6 melts showed Bragg peaks at first, and ended amorphous only when cooled again, faster."]}, "run_times": ["r²SCAN+rVV10 relaxation, perturbation theory with a field and Allen–Feldman sums in our DFT code (99 atoms): 635 s on 16 vCPUs (AMD EPYC)."]}